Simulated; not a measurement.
{"material": "amorphous SiO₂/largely crystalline HfO₂ with an oxide layer of 50% Na and 50% Ti", "family": "dipole layers between amorphous silica and largely crystalline hafnia", "design": {"dopant": "Ti", "codopant": "Na", "share": 50}, "added_cations_1e14_per_cm2": {"Na": 3.63, "Ti": 3.63}, "method": "Learned potentials made this structure. NEP89 quenched the two films, and PET-MAD relaxed them, and then, with every mass set to 25 u, melted the middle of the stack at 5000 K, held it at 3200 K for 4.5 ps, cooled it to 1400 K in 9 ps and then to 100 K, and relaxed it. r²SCAN at 500 eV (PAW, Γ point, dipole correction) then relaxed it for up to 12 steps, towards 0.12 eV/Å. Atoms tagged 0 stayed where the potentials put them, and those tagged 2 moved as one body. The undoped stacks' and crystalline oxides' values were calculated beforehand in the DFT code, with the same PAW files. A threshold shift is the vacuum step of a blank, which is the same stack with a layer of HfO₂, less this stack's.", "check_against_measurements": "This method missed its check: for six elements, differences between mean shifts were 0.32 V off, where 0.25 was allowed and predicting no change gives 0.44. That supports a large change's direction, and not its size. The other quantities are unchecked. No measured shift was compared for Na. Measured with Ti alone, in other stacks: about +0.25 V for 1 nm of its oxide (Maeng et al., Applied Physics Letters 96, 082905, 2010).", "limits": "There is no silicon channel, gate metal or fixed charge, and the layer was put at the interface by hand. The potentials have no explicit long-range electrostatics. PET-MAD's energies favour large dipoles more than r²SCAN's do, so it probably exaggerates differences between layers. The slab's free faces can set its gap. The melt's height is fixed by an assumed volume for each oxide, which the added thickness mostly repeats.", "note": "This is one small glass. Its step scatters from glass to glass by 0.6 to 1.2 V, depending on the layer, so only the mean of many is a prediction. A state's shares are as the DFT code divides it among the atoms, and another division would give other shares.", "zero_of_the_shifts": "The blank only adds HfO₂ to HfO₂, which should shift nothing, yet its vacuum step lies 0.26 ± 0.05 V from that of the stack with no layer, for an unknown cause. So the zero of these shifts is unsure by about that much, and those from the blank were mostly more negative than the measured ones.", "threshold_shift_of_all_cells_V": {"mean": -0.97, "standard_error": 0.075, "cells": 127, "mean_from_the_stack_with_no_layer": -0.704}, "r2SCAN": {"vacuum_step_hafnia_less_silica_eV": -1.941, "slab_gap_eV": 1.113, "highest_filled_state_shares": {"O": 0.94, "Si": 0.06, "Hf": 0.0, "Ti": 0.0, "Na": 0.0}, "lowest_empty_state_shares": {"O": 0.2, "Si": 0.02, "Hf": 0.01, "Ti": 0.77, "Na": 0.0}, "threshold_shift_V": 0.353, "largest_force_left_eV_per_angstrom": 1.323, "dopants": {"Na": {"effective_coordination_number": 4.54, "oxygen_bond_angstrom": 2.37, "share_of_its_oxygens_on_Si": 0.72, "share_of_its_oxygens_on_Hf": 0.5}, "Ti": {"effective_coordination_number": 4.28, "oxygen_bond_angstrom": 1.87, "share_of_its_oxygens_on_Si": 0.47, "share_of_its_oxygens_on_Hf": 0.59}}, "Si_O_Si_bridges": 39, "oxygens_on_one_Si": 19, "O_O_bonds": 0}, "structure_from_the_learned_potentials": {"cell_angstrom": [10.5, 10.5, 29.0], "elements": "O Si O O Si O O O O O O O Si Si O O Si Si O O Si O O O O O O Si Si O Si Si O Si Si Si O Si O O O Si Si O O O O O Si Si O O Si Si O O O O O O Si O O O O Si O O O O Si O O O O Hf O O Hf O O O O O O O Hf O O O O O O Hf O O O O Hf O O O Hf Hf O O Hf Hf O O O O O O O O Hf O Hf O Hf Hf O Hf O Hf O Hf O Hf Hf O Hf O O Hf O Hf Hf O O Hf O Hf Ti Na O Ti O O O O Ti Na O O O O Na Na O Ti", "tags": "111010100010011100000100100111111011000101011111000100100001010010110010122222112211112221212122112212111122211111121222122221212111212122211211111111111111111111", "positions_angstrom": [[2.834, 5.267, 10.563], [2.366, 6.538, 11.504], [10.202, 1.813, 11.08], [10.174, 3.996, 5.492], [4.051, 9.64, 16.429], [6.128, 1.006, 5.97], [7.402, 3.394, 14.671], [4.032, 7.667, 8.593], [0.287, 7.834, 7.808], [8.171, 8.088, 8.158], [5.144, 1.724, 10.11], [9.475, 1.37, 5.883], [5.433, 10.312, 6.864], [3.3, 3.871, 9.779], [9.955, 8.673, 10.152], [10.17, 9.274, 12.674], [9.619, 8.668, 8.558], [2.504, 10.096, 7.126], [2.319, 4.42, 5.871], [2.261, 8.677, 6.324], [0.765, 8.012, 6.264], [6.88, 6.848, 10.253], [1.303, 0.606, 6.753], [10.314, 9.224, 5.653], [8.658, 7.299, 12.065], [5.412, 8.695, 6.547], [7.575, 3.194, 5.794], [0.45, 2.681, 13.721], [5.403, 9.592, 11.963], [4.759, 3.207, 10.299], [7.084, 6.911, 11.864], [10.245, 9.372, 14.35], [10.245, 4.261, 10.1], [4.936, 7.294, 7.289], [6.637, 4.021, 13.321], [0.574, 3.16, 10.938], [6.409, 2.52, 8.097], [6.594, 1.3, 9.158], [6.242, 6.45, 7.736], [2.001, 2.872, 10.143], [8.523, 5.543, 8.716], [10.046, 8.002, 11.645], [10.264, 0.127, 6.537], [7.942, 1.119, 9.941], [0.768, 3.724, 12.477], [4.115, 10.029, 12.899], [6.936, 5.564, 12.761], [6.05, 8.092, 12.398], [9.132, 2.937, 6.201], [0.816, 5.0, 6.124], [6.099, 10.469, 8.347], [2.671, 7.966, 10.749], [6.217, 2.586, 6.471], [9.75, 4.507, 8.59], [3.049, 6.304, 12.937], [9.269, 3.171, 7.805], [0.504, 5.069, 7.722], [4.152, 6.164, 6.413], [0.719, 6.55, 5.56], [4.754, 9.468, 10.46], [3.755, 4.588, 6.643], [7.196, 3.039, 12.132], [2.544, 9.824, 8.718], [3.454, 4.271, 8.207], [0.716, 6.846, 11.78], [7.463, 6.754, 8.729], [5.469, 5.896, 15.621], [9.289, 10.491, 15.009], [3.888, 0.28, 6.723], [4.923, 3.544, 6.145], [3.528, 8.77, 9.643], [9.679, 10.195, 8.0], [3.195, 3.871, 15.665], [2.799, 2.49, 21.488], [0.073, 2.482, 21.682], [4.203, 7.732, 21.978], [2.831, 0.733, 23.439], [8.083, 0.734, 23.439], [8.235, 1.45, 11.872], [7.09, 8.419, 16.451], [0.067, 5.979, 21.687], [8.077, 4.233, 23.453], [1.187, 2.907, 18.07], [6.948, 3.865, 19.058], [4.111, 0.811, 19.92], [3.983, 2.41, 18.048], [9.45, 4.229, 21.978], [2.827, 4.231, 23.448], [0.392, 0.727, 23.497], [1.608, 5.615, 18.139], [2.79, 5.976, 21.491], [2.702, 9.288, 17.244], [8.04, 5.976, 21.492], [8.178, 5.945, 19.281], [8.05, 2.492, 21.492], [0.074, 9.477, 21.679], [9.537, 0.782, 19.81], [9.354, 4.272, 19.763], [1.541, 2.481, 23.07], [8.08, 7.73, 23.443], [9.355, 7.636, 19.846], [5.638, 7.736, 23.508], [3.13, 6.095, 19.426], [3.863, 5.383, 14.563], [8.814, 2.256, 17.095], [1.763, 7.969, 19.259], [4.203, 4.233, 21.977], [6.792, 2.485, 23.075], [5.319, 9.481, 21.686], [4.629, 8.438, 15.574], [1.398, 9.492, 14.541], [9.439, 2.036, 13.584], [5.006, 9.805, 17.782], [3.74, 0.46, 15.512], [6.878, 0.875, 15.806], [0.388, 7.73, 23.503], [5.406, 2.652, 19.378], [5.643, 0.733, 23.5], [9.455, 7.728, 21.975], [5.636, 4.233, 23.507], [10.328, 9.375, 19.254], [4.209, 0.735, 21.974], [2.828, 7.73, 23.445], [6.787, 5.982, 23.078], [5.324, 2.486, 21.685], [8.602, 2.495, 19.138], [5.316, 5.984, 21.692], [3.268, 9.433, 19.335], [2.797, 9.48, 21.49], [1.8, 7.416, 17.094], [1.53, 4.198, 16.593], [6.718, 0.048, 12.238], [1.54, 9.477, 23.07], [8.986, 6.37, 17.407], [8.049, 9.48, 21.491], [2.401, 2.054, 19.319], [0.386, 4.228, 23.504], [9.46, 0.729, 21.972], [6.79, 9.482, 23.072], [1.602, 0.213, 19.267], [6.487, 6.598, 18.414], [1.536, 5.977, 23.074], [4.219, 7.743, 19.93], [6.964, 10.333, 17.504], [2.734, 0.127, 14.007], [0.127, 5.887, 13.94], [0.173, 8.57, 17.33], [5.581, 7.117, 16.906], [3.809, 6.819, 17.594], [5.045, 4.021, 13.64], [1.678, 1.586, 13.693], [6.839, 1.269, 18.909], [8.952, 7.993, 16.716], [4.956, 2.48, 15.79], [1.861, 6.111, 15.554], [0.345, 3.566, 15.074], [9.691, 7.932, 14.937], [8.642, 9.507, 18.061], [0.799, 0.541, 9.639], [6.822, 9.298, 14.39], [4.016, 4.263, 19.854], [8.383, 1.904, 15.39]]}, "structure_after_r2SCAN": {"cell_angstrom": [10.5, 10.5, 29.0], "elements": "O Si O O Si O O O O O O O Si Si O O Si Si O O Si O O O O O O Si Si O Si Si O Si Si Si O Si O O O Si Si O O O O O Si Si O O Si Si O O O O O O Si O O O O Si O O O O Si O O O O Hf O O Hf O O O O O O O Hf O O O O O O Hf O O O O Hf O O O Hf Hf O O Hf Hf O O O O O O O O Hf O Hf O Hf Hf O Hf O Hf O Hf O Hf Hf O Hf O O Hf O Hf Hf O O Hf O Hf Ti Na O Ti O O O O Ti Na O O O O Na Na O Ti", "tags": "111010100010011100000100100111111011000101011111000100100001010010110010122222112211112221212122112212111122211111121222122221212111212122211211111111111111111111", "positions_angstrom": [[2.172, 5.633, 10.215], [2.175, 6.742, 11.392], [10.375, 1.872, 11.068], [10.174, 3.996, 5.492], [4.418, 9.923, 16.153], [6.128, 1.006, 5.97], [7.673, 3.724, 14.482], [4.032, 7.667, 8.593], [0.287, 7.834, 7.808], [8.171, 8.088, 8.158], [5.828, 1.226, 10.568], [9.475, 1.37, 5.883], [5.433, 10.312, 6.864], [3.209, 4.322, 9.844], [9.922, 8.752, 10.138], [10.222, 9.582, 12.58], [9.619, 8.668, 8.558], [2.504, 10.096, 7.126], [2.319, 4.42, 5.871], [2.261, 8.677, 6.324], [0.765, 8.012, 6.264], [6.931, 6.947, 10.229], [1.303, 0.606, 6.753], [10.314, 9.224, 5.653], [8.588, 7.611, 12.148], [5.412, 8.695, 6.547], [7.575, 3.194, 5.794], [0.585, 2.876, 13.605], [5.625, 10.164, 11.61], [4.456, 4.321, 10.771], [7.028, 7.22, 11.811], [10.522, 9.622, 14.21], [10.156, 4.263, 10.106], [4.936, 7.294, 7.289], [6.841, 4.253, 13.099], [0.659, 3.274, 10.874], [6.409, 2.52, 8.097], [6.594, 1.3, 9.158], [6.242, 6.45, 7.736], [2.049, 3.06, 10.091], [8.523, 5.543, 8.716], [9.983, 8.246, 11.677], [10.264, 0.127, 6.537], [8.139, 1.293, 9.647], [0.804, 3.926, 12.389], [4.337, 10.549, 12.651], [6.857, 5.867, 12.732], [6.092, 8.486, 12.2], [9.132, 2.937, 6.201], [0.816, 5.0, 6.124], [6.099, 10.469, 8.347], [2.573, 8.191, 10.772], [6.217, 2.586, 6.471], [9.75, 4.507, 8.59], [3.022, 6.328, 12.71], [9.269, 3.171, 7.805], [0.504, 5.069, 7.722], [4.152, 6.164, 6.413], [0.719, 6.55, 5.56], [4.742, 9.494, 10.356], [3.755, 4.588, 6.643], [7.509, 3.372, 11.936], [2.544, 9.824, 8.718], [3.454, 4.271, 8.207], [0.612, 7.094, 11.899], [7.463, 6.754, 8.729], [5.594, 6.095, 15.286], [9.604, 10.617, 15.088], [3.888, 0.28, 6.723], [4.923, 3.544, 6.145], [3.528, 8.796, 9.631], [9.679, 10.195, 8.0], [3.358, 4.031, 15.362], [3.244, 2.781, 21.199], [0.518, 2.772, 21.394], [4.648, 8.022, 21.69], [3.276, 1.024, 23.15], [8.528, 1.024, 23.151], [8.308, 1.635, 11.566], [7.448, 8.662, 16.236], [0.512, 6.269, 21.398], [8.522, 4.523, 23.165], [1.483, 3.185, 17.898], [7.354, 4.15, 18.825], [4.534, 1.101, 19.643], [4.33, 2.717, 17.77], [9.895, 4.519, 21.69], [3.272, 4.521, 23.16], [0.838, 1.018, 23.209], [2.021, 5.856, 17.945], [3.236, 6.267, 21.202], [3.09, 9.491, 16.964], [8.486, 6.267, 21.204], [8.536, 6.183, 18.97], [8.495, 2.783, 21.204], [0.519, 9.767, 21.391], [9.966, 1.077, 19.554], [9.757, 4.559, 19.494], [1.986, 2.772, 22.782], [8.525, 8.02, 23.155], [9.775, 7.914, 19.589], [6.084, 8.027, 23.219], [3.568, 6.375, 19.132], [4.093, 5.402, 14.118], [9.128, 2.547, 16.87], [2.187, 8.232, 19.008], [4.648, 4.523, 21.689], [7.237, 2.775, 22.786], [5.765, 9.772, 21.398], [5.055, 8.732, 15.331], [1.683, 9.73, 14.271], [9.617, 2.143, 13.501], [5.357, 10.172, 17.509], [4.007, 0.729, 15.287], [7.135, 1.177, 15.559], [0.834, 8.02, 23.214], [5.804, 2.915, 19.064], [6.088, 1.023, 23.212], [9.9, 8.018, 21.687], [6.081, 4.523, 23.218], [10.708, 9.655, 18.975], [4.654, 1.025, 21.686], [3.273, 8.02, 23.157], [7.232, 6.272, 22.79], [5.769, 2.776, 21.397], [9.008, 2.762, 18.858], [5.762, 6.275, 21.403], [3.68, 9.711, 19.022], [3.243, 9.771, 21.201], [2.127, 7.646, 16.86], [1.777, 4.456, 16.354], [7.114, 0.208, 12.295], [1.985, 9.768, 22.782], [9.397, 6.651, 17.175], [8.495, 9.77, 21.202], [2.779, 2.334, 19.03], [0.831, 4.519, 23.216], [9.905, 1.02, 21.684], [7.235, 9.772, 22.784], [2.026, 0.486, 18.97], [6.833, 6.76, 18.048], [1.981, 6.267, 22.786], [4.66, 8.039, 19.644], [7.346, 10.596, 17.194], [2.982, 0.446, 13.766], [0.18, 5.997, 13.839], [0.556, 8.869, 17.102], [5.889, 7.309, 16.534], [4.164, 7.102, 17.304], [5.296, 3.981, 13.513], [1.87, 1.873, 13.585], [7.239, 1.538, 18.641], [9.317, 8.301, 16.474], [5.212, 2.674, 15.46], [2.025, 6.307, 15.383], [0.472, 3.759, 14.972], [10.072, 8.117, 14.768], [9.002, 9.788, 17.856], [0.854, 0.654, 9.541], [7.072, 9.406, 14.099], [4.471, 4.556, 19.587], [8.605, 2.242, 15.156]]}, "run_times": ["melt and quench of 2 cells with the learned potential PET-MAD, 64 runs (162 atoms): 1,758 to 5,861 s each on 4 vCPUs (AMD EPYC, Intel Xeon).", "r²SCAN relaxation, 127 runs (162 atoms): 90 to 885 s each on 16 vCPUs (AMD EPYC, Intel Xeon).", "HSE06 single point, 4 runs (162 atoms): 445 to 780 s each on 16 vCPUs (AMD EPYC, Intel Xeon)."]}